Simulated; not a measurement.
{"step": "Ta(NH3)Br2* → Ta(NH2)Br2* + H*", "face": "ε-TaN(10-11)", "about": "Part of a network of reactions for the thermal atomic layer deposition of TaN on itself. The slab was cut from the crystal at rev-vdW-DF2's lattice (a = 5.210, c = 2.913 Å), and is 9.2 Å thick, with its lowest 58% of atoms held and N outermost. In rev-vdW-DF2 it had the lowest surface energy of 12 endings with the film's own formula, of 4 low-index faces that aren't polar, each in its smallest cell. In rev-vdW-DF2's tests of this slab with Cl, CO and an adatom, a finer k-mesh than the energies' moved an energy of adsorption by up to 0.02 eV (0.7%), a wider cell (where the site was the same) by 0.006 eV (0.3%), and more held layers by 0.03 eV (1.1%), where the percentages are of those energies' mean size. Vibrations are taken on a rigid slab, so by the reduced mass the stretch of a bond to one of its N, other than H's, can be a quarter or more too low. The film is taken to be this form of the crystal, though it may grow in another, or be amorphous.", "method": "Plane-wave PAW DFT in our DFT code. rev-vdW-DF2 made the structures and vibrations, from starts that learned potentials proposed, and r²SCAN+rVV10, optB88-vdW and RPBE are single points on those structures. optB88-vdW is close kin to rev-vdW-DF2, so their agreement shows little, and RPBE has no dispersion, so it binds large fragments too weakly. A star marks what is adsorbed. Each fragment is alone in its cell on a clean face, where a film that grows is crowded and rough. Energies are electronic, with no zero-point energy unless they say so. The slab is Ta48N48, with its lowest 56 atoms held, in a cell of 1.12 nm² by 25 Å, with a dipole correction. Its k-mesh is 2×2 shifted for structures and 3×3 shifted for energies, which are extrapolated from a Gaussian smearing of 0.2 eV. Each energy had a search for lower electronic states. rev-vdW-DF2's also tested for a magnet, and the other methods have spin only where it found one. Wavenumbers are with the slab held still, so by the reduced mass the stretch of a bond to one of its atoms is too low, by up to about half where that atom is much the lighter. Reactants and products are each at their lowest found, and apart, from runs that aren't among those timed here. Atoms count as bonded within 1.22 times the sum of their covalent radii plus 0.1 Å, and hollows of different stacking aren't told apart.", "search": "The learned potential PET-MAD began 18 scans and 40 guesses with the bonds half made, and refined the lowest, which it also tried at 24 other places. Another learned potential climbed from 32 copies of the lowest tops. DFT tried 4 of the lowest paths, and a lower one may exist. Moves between sites and conformers are taken to be faster than the step. One calculator jumped between all these structures, which is the likely cause of any warning on its trajectory's energy.", "known_errors": ["Against 15 barriers of small molecules on Ru, Rh, Ir and NiAl, derived from measurements (three are those of functionals that match molecular beams, one of them RPBE), the mean absolute error was 0.41 eV (46% of the mean size) in rev-vdW-DF2, 0.50 (55%) in r²SCAN+rVV10, 0.35 (39%) in optB88-vdW and 0.16 (18%) in RPBE. On average rev-vdW-DF2 put the 7 from the gas 0.56 eV (77%) too low, the 5 splittings on the surface 0.29 eV (31%) too low and the 3 recombinations 0.28 eV (22%) too high. In rev-vdW-DF2, 29 differences between them of over 0.2 eV (0.87 on average) were 58% off, and 86% had the right sign. So rev-vdW-DF2 missed our pass mark (0.2 eV and 25%, with differences under 50% off and 85% right in sign). RPBE met it. Trends between faces are barely tested. No measured case had a halogen, a precursor or a large ligand, or was on Mo or a silicide.", "In all 26 whole reactions that were checked against tabulated enthalpies (of metal halides, carbonyls and RuO₄), all four methods put the way from the gaseous precursor to the film too far uphill, by a mean 1.6 to 1.9 eV a molecule (47% to 57% of the mean size). Their spread doesn't show this error, and how it's shared among the steps is unknown.", "A random 162 steps were searched again on PET-MAD alone, about three times as hard and from another seed. In rev-vdW-DF2 its top was over 0.1 eV lower (about 14% of a typical barrier) in 24, and that much higher in 11. Only 10 of the lower ones were converged saddles that lead to the products, and those were at most 0.5 eV lower.", "As a test of the program alone, VASP made r²SCAN+rVV10 single points on the same structures for 1099 steps of smaller fragments without spin. Its barriers differed from our DFT code's by a mean 0.004 eV (0.6% of their mean size), and by at most 0.03."], "outcome": "The top is a saddle that was converged on DFT's forces, with a negative curvature along its mode. DFT relaxations from its two sides gave the structures before and after it. Those could stop at 0.05 eV/Å, so either may be a shelf and no true minimum.", "top_above_the_reactants_eV": {"rev-vdW-DF2": 0.93, "r²SCAN+rVV10": 0.95, "optB88-vdW": 0.91, "RPBE": 0.99, "range": "0.08 eV, 8% of their mean size (0.04 eV without RPBE)"}, "reaction_energy_eV": {"rev-vdW-DF2": -1.27, "r²SCAN+rVV10": -1.41, "optB88-vdW": -1.37, "RPBE": -1.18, "range": "0.23 eV, 18% of their mean size (0.14 eV without RPBE)", "signs": "agree"}, "rates": {"about": "By transition-state theory, at kT/h over the highest in free energy of the top and the two sides, with no tunnelling, diffusion or count of equivalent paths. Where two fragments meet, a constant is per site, and is to be multiplied by both coverages. The adsorbate's atoms vibrate harmonically on a rigid slab, with imaginary modes and those under 50 cm⁻¹ raised to that, which understates the entropy of what is loosely bound.", "°C": [200, 300, 400], "forward": {"rev-vdW-DF2_zero_point_change_to_the_top_eV": -0.17, "rev-vdW-DF2_prefactor_over_the_top_at_300_°C_per_s": "3.9e+11", "log10_rate_constant_per_s": {"rev-vdW-DF2": [3.5, 4.9, 5.9], "r²SCAN+rVV10": [3.2, 4.7, 5.7], "optB88-vdW": [3.7, 5.1, 6.0], "RPBE": [2.8, 4.4, 5.4], "range": [0.9, 0.7, 0.6], "range_without_RPBE": [0.5, 0.4, 0.3]}}, "backward": {"rev-vdW-DF2_zero_point_change_to_the_top_eV": -0.06, "rev-vdW-DF2_prefactor_over_the_top_at_300_°C_per_s": "5.3e+12", "log10_rate_constant_per_s": {"rev-vdW-DF2": [-10.2, -6.1, -3.3], "r²SCAN+rVV10": [-12.0, -7.6, -4.6], "optB88-vdW": [-11.0, -6.8, -3.9], "RPBE": [-9.9, -5.9, -3.1], "range": [2.1, 1.7, 1.5], "range_without_RPBE": [1.8, 1.5, 1.3]}}}, "in_rev-vdW-DF2": {"apart": {"Ta(NH3)Br2*": "Ta to 2 N and 5 Ta; Br to 2 Ta; Br to 1 Ta", "Ta(NH2)Br2*": "Ta to 1 N and 3 Ta; Br to 1 Ta; N to 1 Ta", "H*": "H to 2 Ta"}, "along_the_path": {"before": {"eV_against_the_top_on_the_structures_mesh": -0.8, "parting_N4–H6_Å": 1.04, "bonded": "Ta to 1 N and 4 Ta; Br to 1 Ta (×2)"}, "top": {"eV_against_the_top_on_the_structures_mesh": 0.0, "parting_N4–H6_Å": 1.52, "bonded": "Ta to 1 N and 4 Ta; Br to 1 Ta (×2); H to 1 N"}, "after": {"eV_against_the_top_on_the_structures_mesh": -0.22, "parting_N4–H6_Å": 2.58, "bonded": "Ta to 1 N and 4 Ta; Br to 1 Ta (×2); H to 1 N and 1 Ta"}}, "at_the_top": {"bonds_to_the_slab_Å": {"Ta1–N(s)": [2.13], "Ta1–Ta(s)": [2.67, 3.07, 3.24, 3.39], "Br2–Ta(s)": [2.72], "Br3–Ta(s)": [2.71], "H6–N(s)": [1.19]}, "own_bonds_Å": {"Ta1–Br2": 2.64, "Ta1–Br3": 2.59, "Ta1–N4": 2.1, "N4–H5": 1.02, "N4–H7": 1.03}, "bader_charge_e": 0.06, "bader_charges_e": {"Ta1": 1.27, "Br2": -0.59, "Br3": -0.57, "N4": -1.22, "H5": 0.36, "H6": 0.46, "H7": 0.36}, "work_function_eV": {"clean": 4.28, "with_it": 4.08}, "d_band_centre_of_the_bonded_atoms_when_clean_eV": 0.9, "largest_move_of_a_slab_atom_Å": 0.16, "wavenumbers_cm-1": "684i 51 52 71 80 115 122 146 182 183 200 426 479 599 627 714 1073 1278 1475 3344 3438", "structure_Å": "Ta1 0.00 0.00 1.26; Br2 -0.79 2.33 2.23; Br3 -1.34 -2.07 2.08; N4 1.95 0.55 1.81; H5 2.49 -0.21 2.24; H6 2.50 0.58 0.39; H7 2.10 1.42 2.34; Ta(s) 0.69 0.14 -1.31; Ta(s) -2.66 0.13 -0.83; Ta(s) -0.57 2.69 -0.45; Ta(s) -0.59 -2.44 -0.50; N(s) 1.12 -1.43 0.16; N(s) 2.75 0.73 -0.76"}}, "run_times": ["a search for a fragment's poses with the learned potential PET-MAD (103 atoms): 752 s on 16 vCPUs (AMD EPYC).", "a search for a step's saddles with the learned potential PET-MAD (103 atoms): 874 s on 16 vCPUs (AMD EPYC).", "rev-vdW-DF2 search for a saddle and its ends in our DFT code, with the learned potential PET-MAD choosing the steps, 2 runs (103 atoms): 1,520 to 4,411 s each on 16 vCPUs (AMD EPYC, Intel Xeon).", "rev-vdW-DF2 relaxation of a slab in our DFT code (96 atoms): 72 s on 16 vCPUs (AMD EPYC).", "rev-vdW-DF2 single point on a slab in our DFT code, with a search for lower electronic states, 3 runs (96 to 103 atoms): 51 to 1,028 s each on 16 vCPUs (AMD EPYC, Intel Xeon).", "r²SCAN+rVV10 single point on a slab in our DFT code, with a search for lower electronic states, 2 runs (96 to 103 atoms): 281 to 514 s each on 16 vCPUs (AMD EPYC, Intel Xeon).", "optB88-vdW single point on a slab in our DFT code, with a search for lower electronic states, 2 runs (96 to 103 atoms): 78 to 131 s each on 16 vCPUs (AMD EPYC, Intel Xeon).", "RPBE single point on a slab in our DFT code, with a search for lower electronic states, 2 runs (96 to 103 atoms): 83 to 153 s each on 16 vCPUs (AMD EPYC, Intel Xeon).", "searches for saddles and their ends with a learned potential, and not DFT (103 atoms): 22 s on one shared H100.", "rev-vdW-DF2 force constants of an adsorbate by finite differences in our DFT code, 2 runs (103 atoms): 386 to 479 s each on 16 vCPUs (AMD EPYC, Intel Xeon)."]}